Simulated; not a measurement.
{"material": "amorphous SiO₂/largely crystalline HfO₂ with an oxide layer of 75% B and 25% Tm", "family": "dipole layers between amorphous silica and largely crystalline hafnia", "design": {"dopant": "Tm", "codopant": "B", "share": 75}, "added_cations_1e14_per_cm2": {"B": 5.44, "Tm": 1.81}, "method": "Learned potentials made this structure. NEP89 quenched the two films, and PET-MAD relaxed them, and then, with every mass set to 25 u, melted the middle of the stack at 5000 K, held it at 3200 K for 4.5 ps, cooled it to 1400 K in 9 ps and then to 100 K, and relaxed it. r²SCAN in our DFT code at 500 eV (PAW, Γ point, dipole correction) then relaxed it for up to 12 steps, towards 0.12 eV/Å. Atoms tagged 0 stayed where the potentials put them, and those tagged 2 moved as one body. The undoped stacks' and crystalline oxides' values were calculated beforehand in our DFT code, with the same PAW files. A threshold shift is the vacuum step of a blank, which is the same stack with a layer of HfO₂, less this stack's. The learned potential is poor for open 4f shells, so it melted Lu in place of Tm, and only the DFT relaxation tells the two apart. There Tm is trivalent, with its 4f electrons held in the core, so their levels are left out of the gap.", "check_against_measurements": "This method missed its check: for six elements, differences between mean shifts were 0.32 V off, where 0.25 was allowed and predicting no change gives 0.44. That supports a large change's direction, and not its size. The other quantities are unchecked. No measured shift was compared for B. No measured shift was compared for Tm.", "limits": "There is no silicon channel, gate metal or fixed charge, and the layer was put at the interface by hand. The potentials have no explicit long-range electrostatics. PET-MAD's energies favour large dipoles more than r²SCAN's do, so it probably exaggerates differences between layers. The slab's free faces can set its gap. The melt's height is fixed by an assumed volume for each oxide, which the added thickness mostly repeats.", "note": "This is one small glass. Its step scatters from glass to glass by 0.6 to 1.2 V, depending on the layer, so only the mean of many is a prediction. A state's shares are as our DFT code divides it among the atoms, and another division would give other shares.", "caution": "Some of these results are doubtful; see the notes after them.", "zero_of_the_shifts": "The blank only adds HfO₂ to HfO₂, which should shift nothing, yet its vacuum step lies 0.26 ± 0.05 V from that of the stack with no layer, for an unknown cause. So the zero of these shifts is unsure by about that much, and those from the blank were mostly more negative than the measured ones. This layer's mean shift is negative from the blank and positive from the stack with no layer, so the calculation doesn't show which way it moves a threshold.", "threshold_shift_of_all_cells_V": {"mean": -0.228, "standard_error": 0.086, "cells": 127, "mean_from_the_stack_with_no_layer": 0.036}, "r2SCAN": {"vacuum_step_hafnia_less_silica_eV": -2.127, "slab_gap_eV": 4.036, "highest_filled_state_shares": {"Si": 0.03, "O": 0.95, "Hf": 0.0, "B": 0.0, "Tm": 0.02}, "lowest_empty_state_shares": {"Si": 0.0, "O": 0.4, "Hf": 0.6, "B": 0.0, "Tm": 0.0}, "threshold_shift_V": -0.015, "largest_force_left_eV_per_angstrom": 0.101, "dopants": {"B": {"effective_coordination_number": 3.11, "oxygen_bond_angstrom": 1.387, "share_of_its_oxygens_on_Si": 0.37, "share_of_its_oxygens_on_Hf": 0.68}, "Tm": {"effective_coordination_number": 4.27, "oxygen_bond_angstrom": 2.175, "share_of_its_oxygens_on_Si": 0.5, "share_of_its_oxygens_on_Hf": 0.6}}, "Si_O_Si_bridges": 42, "oxygens_on_one_Si": 12, "O_O_bonds": 0}, "structure_from_the_learned_potentials": {"cell_angstrom": [10.5, 10.5, 29.0], "elements": "Si Si O O O Si O Si Si O O Si O O Si O O O O O O Si O O Si Si Si Si O O O Si O O O O Si O Si O O O O O Si O O O Si O O Si O Si O O Si O O O Si O Si O O O O O Si O Si O Hf O Hf O O O O O O O O O Hf Hf Hf Hf O O O O O O O Hf Hf Hf O O O O O Hf Hf O O O O Hf O Hf O O O Hf O Hf Hf O Hf O O Hf O O O O Hf Hf Hf O Hf O O O O O Hf O Hf O O O O B O Tm O O O O B B O Tm O O B O O B B O", "tags": "11010011101110000100101101000010011000100000001101111100010111110011101111111111112121212122211211222122222122221212212212121221212111212111122211111111111111111111", "positions_angstrom": [[6.481, 6.967, 14.593], [5.696, 7.521, 9.674], [6.332, 1.3, 5.35], [4.123, 4.6, 12.472], [5.314, 8.679, 8.558], [4.929, 1.329, 6.204], [4.772, 2.03, 11.894], [7.9, 3.864, 10.72], [2.147, 9.934, 13.028], [9.841, 3.925, 7.077], [6.319, 3.943, 11.072], [9.803, 10.091, 12.875], [0.752, 3.359, 11.672], [1.359, 10.039, 5.597], [8.41, 9.022, 7.544], [3.289, 8.158, 5.777], [5.456, 6.79, 6.574], [8.636, 5.089, 11.496], [3.045, 9.826, 7.79], [9.927, 9.384, 7.115], [4.428, 6.601, 10.159], [8.284, 3.799, 7.539], [2.839, 2.477, 10.227], [0.732, 9.319, 12.497], [10.483, 0.13, 6.242], [8.825, 6.402, 12.369], [7.74, 1.018, 6.125], [6.879, 6.454, 7.268], [4.402, 2.863, 6.284], [0.426, 1.409, 7.112], [2.574, 0.627, 12.044], [3.821, 6.833, 6.556], [3.861, 0.31, 5.514], [6.211, 3.395, 13.66], [9.516, 3.511, 13.703], [8.003, 7.577, 6.939], [0.567, 2.962, 7.504], [3.082, 6.84, 8.035], [1.566, 3.481, 10.281], [7.867, 2.301, 7.111], [8.279, 9.181, 9.136], [9.19, 0.723, 5.371], [6.716, 6.516, 8.887], [3.444, 5.372, 5.93], [4.472, 10.071, 8.563], [1.948, 3.514, 6.929], [10.223, 1.151, 12.841], [4.212, 0.148, 10.054], [2.856, 9.693, 6.16], [1.071, 7.407, 14.923], [8.692, 2.591, 11.322], [3.367, 5.747, 9.231], [6.504, 8.311, 10.847], [9.936, 2.675, 12.408], [8.104, 3.951, 9.131], [0.556, 2.949, 9.122], [3.469, 4.04, 6.879], [7.597, 6.33, 13.525], [7.447, 10.14, 6.906], [1.879, 6.133, 12.978], [5.36, 3.477, 12.32], [1.99, 10.469, 14.56], [2.996, 5.087, 13.517], [2.412, 3.876, 14.43], [3.98, 4.497, 8.384], [5.157, 0.792, 7.738], [2.123, 5.038, 10.032], [8.612, 9.961, 11.719], [3.615, 1.308, 11.037], [7.414, 4.981, 6.843], [8.075, 8.813, 10.716], [8.922, 7.546, 11.262], [5.772, 4.421, 17.167], [8.144, 0.319, 17.84], [7.488, 1.036, 19.63], [3.841, 3.83, 16.41], [4.809, 0.971, 15.415], [5.738, 10.428, 19.809], [2.994, 9.047, 17.438], [7.229, 8.089, 15.529], [6.068, 2.465, 20.009], [8.708, 2.722, 19.788], [2.464, 9.453, 23.641], [5.81, 7.651, 19.939], [2.462, 2.769, 22.116], [2.364, 3.652, 17.947], [5.961, 8.018, 22.121], [7.748, 6.862, 19.432], [4.212, 6.614, 21.635], [2.948, 10.484, 19.599], [9.463, 9.449, 23.646], [7.711, 9.136, 21.828], [2.461, 1.392, 23.588], [6.712, 5.303, 18.745], [2.678, 7.668, 19.938], [4.214, 0.103, 23.213], [4.31, 1.607, 19.527], [9.186, 3.846, 18.306], [2.462, 6.643, 23.591], [0.712, 9.136, 21.825], [0.715, 6.615, 21.634], [5.837, 8.732, 17.405], [0.712, 3.886, 21.823], [5.962, 2.769, 22.116], [7.713, 0.102, 23.214], [2.46, 4.201, 23.642], [7.71, 6.616, 21.635], [9.532, 5.611, 19.077], [4.211, 1.365, 21.632], [7.712, 5.352, 23.214], [0.714, 1.364, 21.63], [9.462, 2.768, 22.115], [3.772, 8.548, 15.253], [5.963, 4.197, 23.645], [6.098, 2.485, 16.845], [4.212, 5.353, 23.216], [7.713, 1.364, 21.631], [2.62, 7.208, 16.426], [0.713, 5.352, 23.213], [9.462, 6.639, 23.588], [1.223, 0.975, 19.153], [4.212, 3.887, 21.827], [2.438, 2.502, 19.93], [9.462, 8.018, 22.12], [2.037, 5.223, 19.339], [4.215, 9.139, 21.824], [9.462, 1.388, 23.584], [0.844, 7.452, 17.536], [2.463, 8.019, 22.118], [4.498, 9.035, 18.889], [0.713, 0.103, 23.212], [4.289, 3.943, 18.829], [3.937, 5.888, 19.634], [9.743, 0.328, 19.535], [5.962, 9.447, 23.65], [4.773, 0.733, 17.698], [9.463, 4.199, 23.643], [0.427, 2.901, 18.231], [3.162, 0.087, 16.122], [9.502, 7.892, 20.036], [0.698, 6.874, 19.416], [5.963, 1.387, 23.583], [7.713, 3.887, 21.826], [5.959, 6.638, 23.591], [10.078, 6.519, 13.364], [2.896, 4.549, 15.607], [3.384, 8.834, 12.944], [7.828, 4.169, 14.598], [1.883, 5.074, 16.562], [10.485, 10.194, 17.414], [9.378, 9.528, 14.316], [4.094, 6.574, 17.814], [4.145, 8.328, 13.954], [5.307, 1.42, 16.585], [2.338, 1.526, 17.444], [9.878, 8.558, 16.058], [5.288, 7.591, 13.7], [8.031, 4.058, 16.72], [0.878, 6.716, 13.739], [6.209, 5.676, 15.563], [3.501, 5.82, 14.967], [9.432, 0.059, 18.199], [6.975, 8.275, 16.905], [8.084, 7.9, 17.667]]}, "structure_after_r2SCAN": {"cell_angstrom": [10.5, 10.5, 29.0], "elements": "Si Si O O O Si O Si Si O O Si O O Si O O O O O O Si O O Si Si Si Si O O O Si O O O O Si O Si O O O O O Si O O O Si O O Si O Si O O Si O O O Si O Si O O O O O Si O Si O Hf O Hf O O O O O O O O O Hf Hf Hf Hf O O O O O O O Hf Hf Hf O O O O O Hf Hf O O O O Hf O Hf O O O Hf O Hf Hf O Hf O O Hf O O O O Hf Hf Hf O Hf O O O O O Hf O Hf O O O O B O Tm O O O O B B O Tm O O B O O B B O", "tags": "11010011101110000100101101000010011000100000001101111100010111110011101111111111112121212122211211222122222122221212212212121221212111212111122211111111111111111111", "positions_angstrom": [[6.509, 6.835, 14.434], [5.687, 7.516, 9.665], [6.332, 1.3, 5.35], [4.166, 4.503, 12.311], [5.314, 8.679, 8.558], [4.929, 1.329, 6.204], [4.77, 1.917, 11.904], [7.97, 3.726, 10.701], [2.188, 9.798, 12.892], [9.841, 3.925, 7.077], [6.4, 3.781, 11.075], [9.884, 9.958, 12.816], [0.834, 3.275, 11.653], [1.359, 10.039, 5.597], [8.41, 9.022, 7.544], [3.289, 8.158, 5.777], [5.456, 6.79, 6.574], [8.732, 4.917, 11.501], [3.045, 9.826, 7.79], [9.927, 9.384, 7.115], [4.427, 6.592, 10.159], [8.284, 3.799, 7.539], [2.885, 2.447, 10.178], [0.774, 9.151, 12.39], [10.483, 0.13, 6.242], [8.864, 6.311, 12.234], [7.74, 1.018, 6.125], [6.879, 6.454, 7.268], [4.402, 2.863, 6.284], [0.426, 1.409, 7.112], [2.534, 0.541, 11.946], [3.821, 6.833, 6.556], [3.861, 0.31, 5.514], [6.19, 3.305, 13.649], [9.625, 3.32, 13.67], [8.003, 7.577, 6.939], [0.567, 2.962, 7.504], [3.082, 6.84, 8.035], [1.608, 3.448, 10.248], [7.867, 2.301, 7.111], [8.279, 9.181, 9.136], [9.19, 0.723, 5.371], [6.716, 6.516, 8.887], [3.444, 5.372, 5.93], [4.472, 10.071, 8.563], [1.948, 3.514, 6.929], [10.335, 1.001, 12.743], [4.239, 0.106, 10.057], [2.856, 9.693, 6.16], [1.13, 7.238, 14.792], [8.79, 2.45, 11.26], [3.367, 5.747, 9.227], [6.505, 8.284, 10.849], [10.042, 2.531, 12.348], [8.104, 3.951, 9.131], [0.556, 2.949, 9.122], [3.469, 4.04, 6.879], [7.618, 6.24, 13.351], [7.447, 10.14, 6.906], [1.888, 5.999, 12.825], [5.382, 3.36, 12.28], [2.056, 10.286, 14.437], [3.006, 4.939, 13.334], [2.438, 3.686, 14.194], [3.98, 4.497, 8.384], [5.157, 0.792, 7.738], [2.132, 5.014, 10.021], [8.641, 9.804, 11.74], [3.611, 1.259, 11.007], [7.414, 4.981, 6.843], [8.077, 8.732, 10.679], [8.913, 7.402, 11.081], [5.804, 4.133, 16.921], [8.268, -0.099, 17.633], [7.538, 0.684, 19.402], [3.894, 3.572, 16.153], [4.918, 0.672, 15.242], [5.816, 10.081, 19.626], [3.062, 8.733, 17.28], [7.312, 7.929, 15.359], [6.126, 2.118, 19.805], [8.709, 2.405, 19.468], [2.554, 9.083, 23.411], [5.888, 7.31, 19.746], [2.552, 2.399, 21.886], [2.433, 3.342, 17.724], [6.051, 7.648, 21.891], [7.811, 6.486, 19.217], [4.302, 6.245, 21.405], [3.006, 10.161, 19.43], [9.553, 9.079, 23.416], [7.801, 8.767, 21.599], [2.551, 1.023, 23.358], [6.606, 5.016, 18.576], [2.785, 7.319, 19.724], [4.304, -0.266, 22.983], [4.366, 1.294, 19.277], [9.274, 3.483, 18.009], [2.552, 6.274, 23.361], [0.802, 8.766, 21.596], [0.805, 6.246, 21.404], [5.885, 8.369, 17.243], [0.802, 3.517, 21.593], [6.052, 2.4, 21.886], [7.803, -0.268, 22.984], [2.55, 3.832, 23.412], [7.8, 6.247, 21.405], [9.581, 5.221, 18.847], [4.301, 0.996, 21.402], [7.802, 4.983, 22.984], [0.804, 0.995, 21.4], [9.552, 2.399, 21.885], [3.793, 8.315, 15.067], [6.053, 3.828, 23.415], [6.148, 2.16, 16.771], [4.302, 4.983, 22.987], [7.803, 0.995, 21.401], [2.683, 6.937, 16.268], [0.803, 4.982, 22.984], [9.552, 6.27, 23.359], [1.295, 0.652, 18.999], [4.302, 3.517, 21.598], [2.509, 2.193, 19.746], [9.552, 7.649, 21.89], [2.147, 4.882, 19.133], [4.305, 8.769, 21.594], [9.552, 1.019, 23.354], [0.902, 7.149, 17.373], [2.553, 7.65, 21.889], [4.546, 8.702, 18.736], [0.803, -0.266, 22.982], [4.354, 3.574, 18.584], [4.097, 5.528, 19.395], [9.786, 0.02, 19.412], [6.052, 9.077, 23.42], [4.886, 0.32, 17.514], [9.553, 3.83, 23.413], [0.511, 2.545, 18.006], [3.275, -0.217, 15.966], [9.585, 7.509, 19.815], [0.788, 6.485, 19.211], [6.053, 1.017, 23.353], [7.803, 3.517, 21.596], [6.049, 6.268, 23.361], [10.092, 6.45, 13.254], [2.931, 4.308, 15.393], [3.44, 8.721, 12.76], [7.903, 4.107, 14.393], [1.918, 4.788, 16.361], [10.661, 9.933, 17.338], [9.49, 9.425, 14.272], [4.162, 6.228, 17.588], [4.181, 8.173, 13.762], [5.412, 1.078, 16.432], [2.535, 1.242, 17.336], [9.944, 8.337, 15.941], [5.331, 7.451, 13.52], [8.019, 3.854, 16.506], [0.911, 6.589, 13.599], [6.26, 5.553, 15.407], [3.535, 5.612, 14.788], [9.544, -0.265, 18.074], [7.041, 7.985, 16.743], [8.14, 7.542, 17.481]]}, "notes_on_the_results": {"known_limit": "Where our DFT code holds a lanthanide's 4f shell in the core, it uses pslibrary's PAW files with an added f projector. That projector was set by agreement with VASP, so a repeat in VASP isn't wholly independent. "}, "run_times": ["melt and quench of 2 cells with the learned potential PET-MAD, 64 runs (164 atoms): 2,099 to 4,952 s each on 4 vCPUs (AMD EPYC, Intel Xeon).", "r²SCAN relaxation in our DFT code, 128 runs (164 atoms): 104 to 811 s each on 16 vCPUs (AMD EPYC, Intel Xeon).", "HSE06 single point in our DFT code, 4 runs (164 atoms): 453 to 1,046 s each on 16 vCPUs (AMD EPYC, Intel Xeon)."]}